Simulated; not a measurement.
{"formula": "Pd5ZnAl2", "space_group": "I4/mmm", "property": "Bader charges", "method": {"name": "r²SCAN, with Bader's analysis of the density", "program": "our DFT code", "known_error": "In our tests on over 100 crystals, our DFT code's and VASP's mean charges of an element differed by 0.01 e in the median, and by about 0.3 e at most, in perchlorates, where our DFT code's match a calculation with all the electrons."}, "notes": ["Sites are numbered by element in the order of the structure's list, and are given only where an element's atoms differ by 0.05 e or more.", "A Bader charge is not an oxidation state: in a salt it's usually smaller, and in an alloy it also counts how the atoms share the space.", "Our own script averages the atoms' charges, and gives any maximum of the density on a bond between two like atoms of a non-metal or metalloid to those atoms.", "Electrons between the atoms, as in an electride, count as an atom's unless the density has a maximum there."], "caution": "The crystal's structure or ground state is in some doubt; see the notes after the results.", "values": {"mean_charges_e": {"Pd": -0.9, "Zn": 0.52, "Al": 2.0}, "charges_of_unlike_sites_e": {"Pd1": -0.27, "Pd2": -1.06}, "mean_basin_volumes_Å3": {"Pd": 18.3, "Zn": 12.1, "Al": 5.5}}, "structure": {"cell": {"a": 4.078, "c": 13.791}, "sites": [["Pd", "2a", 0, 0, 0], ["Pd", "8g", 0, 0.5, 0.1363], ["Zn", "2b", 0, 0, 0.5], ["Al", "4e", 0, 0, 0.2485]], "relaxed_in": "r²SCAN", "starting_structure": "a calculated one from the Open Quantum Materials Database"}, "ground_state": {"method": "r²SCAN", "program": "our DFT code", "energy_above_hull_meV_per_atom": 60, "magnetic_order": "none"}, "notes_on_the_results": {"notes": ["The remaining notes are on the crystal's structure and ground state.", "Another structure of this formula, one from Alexandria in space group Pbam, lies 39 meV per atom below the crystal."]}, "run_times": {"this_property": ["Our DFT code, r²SCAN single point with Bader charges (8 atoms, 800 k-points): 26 s on 4 vCPUs (Intel Xeon)."]}}